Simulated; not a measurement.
{"formula": "BaAl2O(BO3)2", "space_group": "R32", "property": "surface energy and band edges", "of": {"face": "(0 0 0 1)", "termination": "half a plane of Ba, with O3B at 1.67 Å beneath it as cut"}, "method": {"name": "r²SCAN on a slab, with HSE06 for the band edges that are marked so", "program": "dft", "known_error": "In our tests on ten faces, ionisation energies were on average 0.4 eV off in HSE06 and 0.8 in r²SCAN, and up to 1.1 and 1.7 too low (MgO), and seven faces' affinities 0.3 and 0.4 eV off on average, and up to 0.9 and 1.2; the surface energy is untested."}, "notes": ["The band edges are the crystal's own, and leave out the face's states in the gap.", "The cut leaves half of one plane on each side, and a face that ends in a whole plane can have very different values.", "The cut breaks 27.5 Ba–O (2.75 to 3.27 Å) bonds per nm², for the two new faces together.", "The slab is bare and stoichiometric. A learned potential (PET-OMat) chose its cut and starting positions, from which r²SCAN relaxed it, with its middle held. A reconstruction may have been missed.", "The remaining notes are on the crystal's structure and ground state.", "The gap in r²SCAN is typically 20 to 30% too narrow, by our tests."], "values": {"surface_energy_J_per_m2": 0.77, "ionisation_energy_eV": 4.43, "electron_affinity_eV": -0.84, "ionisation_energy_hse06_eV": 5.21, "electron_affinity_hse06_eV": -1.17, "filled_surface_states_above_valence_top_eV": 0.35, "tensile_surface_stress_averaged_over_directions_N_per_m": -1.6, "outer_atoms_move_out_from_slab_middle_A": {"Ba": -0.71}}, "structure": {"cell": {"a": 5.022, "c": 24.519}, "sites": [["Ba", "3a", 0, 0, 0], ["Al", "6c", 0, 0, 0.4315], ["B", "6c", 0, 0, 0.2632], ["O", "3b", 0, 0, 0.5], ["O", "18f", 0.0269, 0.5748, 0.9328]], "relaxed_in": "r²SCAN", "starting_structure": "a calculated one from the Materials Project", "slab": {"atoms": 72, "thickness_A": 24.5, "surface_cell": {"a": 5.02, "b": 8.7, "gamma": 90.0}}}, "ground_state": {"method": "r²SCAN", "program": "dft", "energy_above_hull_meV_per_atom": 18, "magnetic_order": "none"}, "notes_on_the_results": {"notes": ["The slab's lowest empty level lies 1.2 eV below the crystal's conduction band. It isn't counted as a state of the face, since it is bound by under 0.7 eV, if at all, and so probably spreads into the vacuum."]}, "run_times": {"this_property": ["The learned potential PET-OMat, first guess at the structure, which DFT may not use (12 atoms): 8 s on 4 vCPUs (Intel Xeon).", "The learned potential PET-OMat, screening and relaxations of candidate slabs, 3 runs (at most 128 atoms): from 2.0 min (1 face) to 9.5 min (12 faces) on 16 vCPUs, summing to 15 min.", "r²SCAN relaxation in a fixed cell, 6 runs (8 k-points, cell with vacuum): from 22 s (36 atoms, 6 steps) to 1.7 min (72 atoms, 14 steps) on 16 vCPUs, summing to 5.0 min.", "r²SCAN single point, 8 runs: from 12 s (12 atoms, 56 k-points) to 57 s (48 atoms, 6 k-points, cell with vacuum) on 4 vCPUs, summing to 4.3 min.", "r²SCAN single point, 4 runs (cell with vacuum): from 19 s (36 atoms, 12 k-points) to 35 s (72 atoms, 12 k-points) on 16 vCPUs (AMD EPYC), summing to 1.8 min.", "r²SCAN single point with band energies, 3 runs (cell with vacuum): from 64 s (60 atoms, 8 k-points, bands at 18 k-points) to 89 s (72 atoms, 12 k-points, bands at 22 k-points) on 16 vCPUs (AMD EPYC), summing to 3.6 min.", "r²SCAN single point with band energies (12 atoms, 32 k-points, bands at 1 k-point): 7 s on 4 vCPUs (AMD EPYC).", "HSE06 single point with band energies (12 atoms, 32 k-points, bands at 1 k-point): 11 s on 16 vCPUs (Intel Xeon).", "HSE06 single point, 3 runs (6 k-points, cell with vacuum): from 4.8 min (36 atoms) to 13 min (48 atoms) on 16 vCPUs (AMD EPYC), summing to 27 min.", "Together these used 14 vCPU-hours.", "These runs were for 3 cuts of its faces together."]}}